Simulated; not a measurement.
{"subject": "Diffusion of one W adatom on Ta(110) with Ir in a quarter of its top layer", "series": ["Adatoms on Ta(110) with Ir in a quarter of its top layer, in which the adatom changes", "W adatoms on Ta(110), with a solute in a quarter of its top layer, in which the solute changes"], "substrate": "The cell has Ir₄Ta₆₀ and one adatom, in 11.41 × 11.41 Å at 109°, and is 22.5 Å high. It was cut from the bcc crystal (a = 3.294 Å in r²SCAN+rVV10), with close-packed rows along x, and its lowest 32 atoms are held. The added element's arrangement is a chosen model, p(2×2), and wasn't compared with others, such as mixed, clustered or misfitted ones. The clean slab was relaxed in each semilocal method, also from one random shake, which found nothing lower by over 0.02 eV. No other reconstruction was tried, whatever the real face does.", "method": {"r²SCAN+rVV10": "Plane-wave PAW in the DFT code, with a cutoff of 570 eV (the middle of a smooth one), 3 × 3 k-points centred on Γ, Gaussian smearing of 0.15 eV extrapolated to zero, and a dipole correction. Spin is collinear, with a free moment. Each site and saddle is converged to 0.03 eV/Å on DFT's own forces, and each saddle's DFT curvature along its path is negative or nearly zero, unless a doubt says otherwise. Forces had an SCF tolerance of 1e-6 eV an atom, which is looser than the default. Each energy had the default, and the program's search for lower electronic states.", "PBEsol": "Converged in the same way at its own lattice constant (-0.4%), with a cutoff of 420 eV. Its points began at r²SCAN+rVV10's, and it had no search of its own for other sites or paths.", "RPBE": "Converged in the same way at its own lattice constant (+1.4%), with a cutoff of 420 eV. Its points began at r²SCAN+rVV10's, and it had no search of its own for other sites or paths.", "search": "The learned potential PET-MAD-S v1.6.0 and then PET-OMAD-S v1.0.0, corrected to this case's 30 r²SCAN+rVV10 points, proposed the structures. From 13 unlike places it found 2 sites and traced 5 paths between sites, and 2 exchanges with one surface atom, of which DFT followed the lowest if it came within about 0.6 eV of the hops. Every energy here is DFT's, but which sites a saddle joins, and the stability of each point in other directions, rest on that corrected potential.", "left_out": "The energies have no zero-point or thermal part, and no spin–orbit coupling. The cell is neutral, and the surface has no defects but those named."}, "known_errors": ["No measurement on a strained, capped, alloyed or partly covered metal was compared. Against 87 measured barriers on flat faces, mostly of metals, r²SCAN+rVV10's median error is 26% (0.08 eV), more often too high than too low, which misses our mark of 20%. Between cases that share an adatom or a substrate and differ by over 0.1 eV, it has the right order in 169 of 186 pairs, with a mean error of 47% of the mean difference. The measurements have errors too, and those of different laboratories sometimes differ severalfold. On the 67 that all three have, the median errors are 25% in r²SCAN+rVV10, 26% in PBEsol and 19% in RPBE.", "Against 26 measured adsorption energies of metal atoms, nearly all on metals, r²SCAN+rVV10's median error is 26% (0.53 eV; always guessing the measured median gives 15%), and it binds too strongly in 21. That misses our mark of 10%.", "A harder search from other starts, begun on another potential, was made for 24 random cases of this sort. It changed none of 31 barriers by over 0.03 eV, and 2 more had a value in only one of the searches. Rearranged structures are only met by chance, and it met one over 0.1 eV below the usual search's lowest in 1 of those cases. In one its lowest site was 1.6 eV (20%) higher.", "In 15 random cases on flat metals, two more layers with a finer k-mesh and more vacuum changed barriers by a mean of 0.01 eV (2% of their mean size) and at most 0.03 eV, and adsorption energies by a mean of 0.04 eV (1% or less of their mean size) and at most 0.14 eV. In 1 case the larger cell gave no barrier. In one more the two cells' lowest sites were unlike structures, 2.8 eV apart.", "In 11 random cases on flat metals, a wider cell changed barriers by a mean of 0.01 eV (3% of their mean size) and at most 0.07 eV, and adsorption energies by a mean of 0.04 eV (1% of their mean size) and at most 0.11 eV. In one more the two cells' lowest sites were unlike structures, 1.1 eV apart."], "meanings": "An adsorption energy is from the clean slab and the free atom, and is negative where the atom binds. A barrier for hopping is the highest saddle on the lowest route that was found from the adatom's lowest site to a copy of it, less that site's energy. A structure counts as rearranged, and not as a site, if an atom of the slab has left its place, or if the adatom lies over 2 Å below where it would touch the slab from above (by covalent radii). In an exchange the adatom takes a surface atom's place, and that atom becomes the adatom. Its barrier also counts from the lowest site.", "energies_eV": {"barrier for hopping, in the easiest direction": {"r²SCAN+rVV10": 1.931, "PBEsol": 1.885, "RPBE": 1.758}, "barrier for exchange with a surface atom": {"r²SCAN+rVV10": 1.296, "PBEsol": 1.293, "RPBE": 1.125}, "adsorption energy": {"r²SCAN+rVV10": -6.601, "PBEsol": -7.366, "RPBE": -6.124}}, "agreement_between_methods": ["The barrier for hopping spans 0.173 eV among these 3 methods, or 9% of their mean size.", "The adsorption energy spans 1.242 eV among these 3 methods, or 19% of their mean size.", "Of the easiest hop and exchange, exchange is lower in r²SCAN+rVV10, PBEsol and RPBE.", "They agree on the sign of each energy that more than one of them gives."], "rates_per_second": {"about": "At 25, 100, 250 and 400 °C, for crossing one copy of that saddle from the site that its barrier counts from, by transition-state theory with no tunnelling or recrossing. Every method takes r²SCAN+rVV10's prefactors, which treat the adatom alone, on a held slab, as a quantum harmonic oscillator. The prefactors haven't been checked against measurements, and an error of 0.1 eV in a barrier changes a rate 49-fold at 25 °C and 5.6-fold at 400 °C.", "hopping, in the easiest direction": {"prefactor": "4.4e12, 4.4e12, 4.3e12, 4.3e12 (from vibrations of 3.3, 4.1 and 4.4 THz at the site, and 2.9 and 4.7 THz across the saddle)", "r²SCAN+rVV10": "1.0e-20, 3.6e-14, 1.1e-6, 1.5e-2", "PBEsol": "6.0e-20, 1.5e-13, 3.0e-6, 3.3e-2", "RPBE": "8.4e-18, 7.9e-12, 5.0e-5, 3.0e-1", "fastest_over_slowest": "8.4e2, 2.2e2, 46, 20"}, "exchange with a surface atom": {"prefactor": "4.4e12, 4.4e12, 4.3e12, 4.3e12 (assumed to be that for hopping in the easiest direction, so these rates may be tenfold off or more)", "r²SCAN+rVV10": "5.4e-10, 1.4e-5, 1.4e0, 8.6e2", "PBEsol": "6.1e-10, 1.5e-5, 1.5e0, 9.0e2", "RPBE": "4.2e-7, 2.8e-3, 6.3e1, 1.6e4", "fastest_over_slowest": "7.8e2, 2.0e2, 44, 19"}}, "routes_in_r²SCAN+rVV10": {"barrier for hopping, in the easiest direction": "Routes of this height span the whole plane. On the corrected potential one of them has 2 moves, of 3.2 and 2.5 Å, and advances by (1.9, -5.4) Å.", "barrier for exchange with a surface atom": "On the corrected potential the Ir atom that is pushed out ends 3.2 Å from where the adatom was."}, "sites_and_saddles_in_r²SCAN+rVV10": {"lowest site": {"place": "a long bridge (the lattice's own site)", "nearest_neighbours_A": "1 Ir at 2.43, 1 Ta at 2.52, 2 Ta at 2.63", "height_over_the_clean_slab's_outermost_atom_A": 1.32, "most_displaced_atom_of_the_slab": "Ir, by 0.41 Å", "adatom's_Bader_charge_e": -0.38, "adatom's_Hirshfeld_moment_muB": 0.0, "change_in_the_work_function_eV": -0.24, "atoms_around_the_adatom_A": "W 0.00 0.00 0.00; Ir 1.12 1.59 -1.45; Ta -1.22 -1.73 -1.35; Ta 1.73 -1.53 -1.27; Ta -2.02 1.12 -1.27; Ta -0.05 -0.07 -3.40"}, "saddle of the hop": {"energy_over_the_lowest_site_eV": 1.931, "place": "a short bridge", "nearest_neighbours_A": "1 Ta at 2.40, 1 Ta at 2.46", "height_over_the_clean_slab's_outermost_atom_A": 1.85, "most_displaced_atom_of_the_slab": "Ta, by 0.16 Å", "adatom's_Bader_charge_e": -0.43, "adatom's_Hirshfeld_moment_muB": 0.83, "cell's_moment_muB": 0.95, "change_in_the_work_function_eV": -0.31, "adatom's_rough_share_of_the_motion_along_the_path": 0.91, "atoms_around_the_adatom_A": "W 0.00 0.00 0.00; Ta -1.41 0.05 -1.94; Ta 1.60 0.03 -1.87; Ta -0.32 -2.54 -1.73; Ir 0.51 2.72 -2.02; Ta -2.29 2.74 -1.80"}, "saddle of the exchange": {"energy_over_the_lowest_site_eV": 1.296, "nearest_neighbours_A": "1 Ir at 2.50, 1 Ta at 2.52, 2 Ta at 2.59, 1 Ta at 2.63", "height_over_the_clean_slab's_outermost_atom_A": 0.39, "most_displaced_atom_of_the_slab": "Ir, by 1.42 Å, with its neighbours 1 W at 2.50, 1 Ta at 2.51, 1 Ta at 2.54, 2 Ta at 2.56 Å", "adatom's_Bader_charge_e": -0.62, "adatom's_Hirshfeld_moment_muB": 0.0, "change_in_the_work_function_eV": 0.15, "adatom's_rough_share_of_the_motion_along_the_path": 0.4, "atoms_around_the_adatom_A": "W 0.00 0.00 0.00; Ir 1.44 2.05 -0.02; Ta -1.44 -2.04 -0.29; Ta 1.54 -2.05 -0.33; Ta -2.45 0.77 -0.33; Ta -0.33 -0.46 -2.57; Ta 2.54 -0.33 -2.51; Ta -1.16 2.29 -2.51; Ta 1.70 2.41 -2.52; Ta 3.84 1.21 -0.30; Ta -0.14 4.03 -0.30; Ta 0.62 -3.10 -2.67; Ta -3.13 -0.45 -2.66"}, "end of the exchange": {"nearest_neighbours_A": "1 Ir at 2.45, 1 Ta at 2.70, 1 Ta at 2.76, 2 Ta at 2.84, 2 Ta at 2.92, 2 Ta at 3.14, 1 Ta at 3.17", "height_over_the_clean_slab's_outermost_atom_A": -0.09, "most_displaced_atom_of_the_slab": "Ir, by 2.47 Å, with its neighbours 1 W at 2.45, 1 Ta at 2.46, 2 Ta at 2.78 Å", "place": "in the place of the atom that it pushed out", "adatom's_Hirshfeld_moment_muB": 0.0, "change_in_the_work_function_eV": -0.11, "atoms_around_the_adatom_A": "W 0.00 0.00 0.00; Ir 0.98 1.38 1.77; Ta -0.92 -1.30 -2.18; Ta 1.00 1.41 -2.15; Ta -2.84 0.05 0.10; Ta 0.99 -2.66 0.10; Ta 2.91 0.16 0.19; Ta -0.82 2.79 0.19; Ta -1.85 1.42 -2.11; Ta 1.95 -1.27 -2.11; Ta -1.83 -2.59 0.07; Ta 2.01 2.84 0.09"}, "other site 1": {"energy_over_the_lowest_site_eV": 0.471, "place": "0.3 Å from a long bridge (the lattice's own site)", "nearest_neighbours_A": "2 Ta at 2.46, 1 Ir at 2.52, 1 Ta at 2.79", "height_over_the_clean_slab's_outermost_atom_A": 1.22, "most_displaced_atom_of_the_slab": "Ta, by 0.51 Å", "adatom's_Bader_charge_e": -0.45, "adatom's_Hirshfeld_moment_muB": 0.0, "change_in_the_work_function_eV": -0.16, "atoms_around_the_adatom_A": "W 0.00 0.00 0.00; Ta 0.87 2.00 -1.13; Ta -1.60 -1.48 -1.13; Ir 1.72 -1.22 -1.38; Ta -2.05 1.45 -1.21; Ta -0.29 0.20 -3.26"}}, "clean_surface": {"work_function_eV": {"r²SCAN+rVV10": 4.66, "PBEsol": 4.61, "RPBE": 4.35}, "top_layer's_d_band_centre_from_the_Fermi_level_eV": {"r²SCAN+rVV10": {"Ir": -2.01, "Ta": 1.05}}}, "free_atom": {"moment_muB": {"r²SCAN+rVV10": 6.0, "PBEsol": 6.0, "RPBE": 6.0}, "note": "Each is that method's lowest state, while the real atom has 4 unpaired electrons (by ASE's table)."}, "run_times": ["r²SCAN+rVV10 relaxation of a bulk metal in the DFT code (1 atoms): 12 s on 8 vCPUs (AMD EPYC).", "r²SCAN+rVV10 relaxation of a clean slab (64 atoms): 1,328 s on 16 vCPUs (AMD EPYC).", "search for sites and paths on the learned potential PET-MAD-S v1.6.0 (65 atoms): 764 s on 8 vCPUs (AMD EPYC).", "single points that steer the search, in the DFT code, with no result as it ran out of memory, 5 runs: 544 to 2,291 s each on 16 vCPUs (AMD EPYC, AMD EPYC 9755, Intel Xeon).", "r²SCAN+rVV10 single points that steer the search in the DFT code, 5 runs (65 atoms): 571 to 1,222 s each on 32 vCPUs (AMD EPYC 9755).", "r²SCAN+rVV10 single points that steer the search in the DFT code, 2 runs (65 atoms): 1,165 to 1,186 s each on 16 vCPUs (AMD EPYC 9755, Intel Xeon Platinum 8375C).", "search for sites and paths on the learned potential PET-OMAD-S v1.0.0, corrected to the DFT points so far, 4 runs (65 atoms): 154 to 1,101 s each on 8 vCPUs (AMD EPYC, Intel Xeon).", "convergence of a site or saddle in the DFT code, with no result as it ran out of memory, 5 runs: 736 to 2,130 s each on 16 vCPUs (AMD EPYC, Intel Xeon).", "r²SCAN+rVV10 points that settle a minimum, and its search for lower states, in the DFT code, 3 runs (65 atoms): 951 to 1,215 s each on 32 vCPUs (AMD EPYC, Intel Xeon).", "r²SCAN+rVV10 points that settle a saddle, and its search for lower states, in the DFT code, 2 runs (65 atoms): 1,246 to 2,998 s each on 32 vCPUs (Intel Xeon).", "r²SCAN+rVV10 single point of a clean slab, with the search for lower states, in the DFT code (64 atoms): 1,515 s on 16 vCPUs (AMD EPYC 9R45).", "r²SCAN+rVV10 states of a free atom in the DFT code (1 atoms): 43 s on 8 vCPUs (AMD EPYC).", "r²SCAN+rVV10 single points for the adatom's vibrations in the DFT code, 2 runs (65 atoms): 1,716 to 3,929 s each on 16 vCPUs (Intel Xeon).", "PBEsol relaxation of a bulk metal in the DFT code (1 atoms): 8 s on 8 vCPUs (AMD EPYC).", "PBEsol relaxation of a clean slab, 2 runs (64 atoms): 73 to 751 s each on 16 vCPUs (Intel Xeon 6975P-C).", "PBEsol single point of a clean slab, with the search for lower states, in the DFT code (64 atoms): 1,216 s on 16 vCPUs (AMD EPYC 9755).", "PBEsol states of a free atom in the DFT code (1 atoms): 13 s on 8 vCPUs (AMD EPYC).", "PBEsol points that settle a minimum, and its search for lower states, in the DFT code (65 atoms): 655 s on 16 vCPUs (AMD EPYC).", "PBEsol points that settle a saddle, and its search for lower states, in the DFT code, 2 runs (65 atoms): 851 to 963 s each on 16 vCPUs (AMD EPYC).", "RPBE relaxation of a bulk metal in the DFT code (1 atoms): 9 s on 8 vCPUs (AMD EPYC).", "RPBE relaxation of a clean slab, 2 runs (64 atoms): 51 to 983 s each on 16 vCPUs (Intel Xeon, Intel Xeon 6975P-C).", "RPBE single point of a clean slab, with the search for lower states, in the DFT code (64 atoms): 881 s on 16 vCPUs (Intel Xeon).", "RPBE states of a free atom in the DFT code (1 atoms): 13 s on 8 vCPUs (AMD EPYC).", "RPBE points that settle a minimum, and its search for lower states, in the DFT code (65 atoms): 862 s on 16 vCPUs (AMD EPYC).", "RPBE points that settle a saddle, and its search for lower states, in the DFT code, 2 runs (65 atoms): 1,168 to 1,462 s each on 16 vCPUs (AMD EPYC)."]}